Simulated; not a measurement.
{"formula": "LaPN2", "space_group": "C2/c", "property": "phonon spectrum", "method": {"name": "harmonic phonons by finite displacements in r²SCAN", "program": "The DFT code for the forces and phonopy 4.13 for the interpolation, with our own scripts for the force constants and sums", "known_error": "In our tests of r²SCAN on insulators without moments, the highest optical frequency at Γ, without any longitudinal shift, was typically 1.3% from the measured one (91 crystals) and the entropy at 298 K 1.2% (62), with nine in ten within about 6 and 4%, but one soft polar mode was 30% too low."}, "notes": ["The force constants are from frozen waves at 10 distinct wavevectors, on a superlattice that is at least 12 Å across.", "The LO–TO splitting is from Born charges and ε∞ found by perturbation theory with r²SCAN.", "The optical frequencies at Γ are without the shift of the longitudinal modes.", "The sums over the modes are given whether or not the crystal survives to each temperature, and leave out anharmonicity and thermal expansion.", "An instability between the calculated wavevectors could be missed, as could a weak one to a uniform strain.", "The Debye temperature is that of a Debye spectrum with the same mean frequency, and can lie far from the usual one, which rests on the sound waves.", "The dispersion's lines are in the reciprocal axes of the conventional cell, and run from Γ up to the wave that doubles the primitive cell. A point with * is interpolated, which is least sure for the lowest branches, and can make a real mode imaginary. At ζ = 0 the longitudinal modes have their shift for that direction.", "Wavevectors q are in the reciprocal axes of the conventional cell."], "values": {"has_imaginary_modes": false, "highest_frequency_cm-1": 1089, "optical_frequencies_at_gamma_cm-1": [87, 95, 133, 149, 161, 189, 196, 202, 214, 242, 249, 277, 301, 324, 376, 541, 542, 961, 970, 972, 990], "highest_longitudinal_frequency_at_gamma_cm-1": 1089, "frequencies_at_zone_boundary_cm-1": {"q = (0, 0, 1/2)": [48, 48, 78, 78, 125, 125, 157, 157, 188, 188, 215, 215, 254, 254, 305, 305, 382, 382, 542, 542, 963, 963, 1011, 1011], "q = (1/2, 1/2, 1/2)": [64, 89, 109, 115, 119, 129, 163, 168, 185, 188, 224, 226, 243, 265, 273, 299, 308, 373, 547, 547, 962, 964, 987, 1050], "q = (1, 0, 0)": [72, 74, 89, 90, 115, 132, 144, 159, 205, 216, 217, 230, 232, 248, 254, 260, 281, 384, 551, 565, 974, 980, 983, 984], "q = (1/2, 1/2, 0)": [81, 88, 89, 119, 120, 140, 152, 158, 179, 190, 216, 227, 248, 273, 279, 296, 328, 355, 548, 552, 962, 966, 995, 1011], "q = (1, 0, 1/2)": [87, 87, 115, 115, 120, 120, 136, 136, 213, 213, 215, 215, 254, 254, 262, 262, 328, 328, 558, 558, 971, 971, 1005, 1005]}, "dispersion_cm-1": {"(ζ, 0, 0)": {"ζ = 0": [0, 0, 0, 87, 95, 143, 149, 161, 189, 196, 208, 214, 249, 259, 301, 324, 371, 376, 541, 542, 961, 972, 990, 1019], "ζ = 1/4*": [21, 40, 69, 101, 102, 143, 145, 159, 184, 198, 209, 213, 246, 264, 296, 315, 364, 370, 543, 544, 961, 970, 999, 1016], "ζ = 1/2": [44, 57, 96, 116, 128, 128, 148, 154, 186, 202, 205, 217, 244, 267, 283, 285, 338, 371, 545, 552, 961, 970, 1005, 1008], "ζ = 3/4*": [64, 69, 104, 105, 108, 138, 148, 155, 201, 204, 215, 228, 236, 253, 260, 262, 307, 380, 549, 562, 967, 972, 989, 1002], "ζ = 1": [72, 74, 89, 90, 115, 132, 144, 159, 205, 216, 217, 230, 232, 248, 254, 260, 281, 384, 551, 565, 974, 980, 983, 984]}, "(0, ζ, 0)": {"ζ = 0": [0, 0, 0, 87, 95, 133, 149, 161, 189, 196, 202, 242, 249, 277, 292, 301, 324, 380, 542, 576, 970, 972, 981, 990], "ζ = 1/4*": [18, 32, 70, 92, 113, 123, 152, 154, 191, 195, 205, 241, 257, 272, 282, 294, 317, 375, 545, 572, 971, 971, 982, 989], "ζ = 1/2": [45, 57, 102, 110, 112, 132, 137, 157, 195, 200, 208, 236, 257, 260, 274, 277, 298, 372, 550, 564, 971, 974, 984, 986], "ζ = 3/4*": [67, 72, 90, 105, 126, 127, 134, 159, 207, 208, 212, 231, 238, 253, 260, 270, 283, 380, 552, 563, 972, 978, 984, 984], "ζ = 1": [72, 74, 89, 90, 115, 132, 144, 159, 205, 216, 217, 230, 232, 248, 254, 260, 281, 384, 551, 565, 974, 980, 983, 984]}, "(0, 0, ζ)": {"ζ = 0": [0, 0, 0, 87, 95, 148, 149, 161, 189, 196, 211, 214, 243, 249, 301, 324, 376, 397, 541, 542, 961, 972, 990, 1016], "ζ = 1/8*": [15, 17, 38, 86, 93, 149, 149, 160, 188, 196, 211, 215, 243, 250, 301, 320, 378, 396, 541, 542, 960, 971, 993, 1017], "ζ = 1/4*": [29, 33, 72, 84, 89, 147, 152, 159, 186, 194, 212, 215, 245, 253, 303, 313, 380, 391, 541, 542, 960, 968, 999, 1017], "ζ = 3/8*": [41, 44, 80, 81, 103, 140, 155, 158, 186, 191, 214, 215, 250, 255, 304, 307, 381, 385, 541, 542, 962, 965, 1005, 1015], "ζ = 1/2": [48, 48, 78, 78, 125, 125, 157, 157, 188, 188, 215, 215, 254, 254, 305, 305, 382, 382, 542, 542, 963, 963, 1011, 1011]}}, "density_of_states": {"bin_width_cm-1": 100, "percent_of_modes": [13, 27, 26, 9, 0, 8, 0, 0, 0, 13, 4]}, "mean_frequency_cm-1": 355, "mean_frequency_by_element_cm-1": {"La": 124, "P": 362, "N": 468}, "debye_temperature_of_the_mean_frequency_K": 682, "widest_gap_cm-1": 380, "branch_groups": [{"branches": 18, "range_cm-1": [0, 420], "kinetic_energy_percent": {"N": 43, "La": 33, "P": 24}}, {"branches": 2, "range_cm-1": [541, 576], "kinetic_energy_percent": {"N": 74, "P": 26}}, {"branches": 4, "range_cm-1": [956, 1089], "kinetic_energy_percent": {"N": 71, "P": 29}}], "zero_point_energy_meV_per_atom": 66.1, "vibrational_free_energy_meV_per_atom": {"50 K": 66, "100 K": 63, "200 K": 51, "298 K": 30, "600 K": -70, "1000 K": -257}, "vibrational_entropy_J_per_K_mol_atoms": {"50 K": 2.1, "100 K": 7.2, "200 K": 16.7, "298 K": 23.8, "600 K": 38.6, "1000 K": 50.6}, "isochoric_heat_capacity_J_per_K_mol_atoms": {"50 K": 4.4, "100 K": 10.5, "200 K": 16.5, "298 K": 19.2, "600 K": 22.8, "1000 K": 24.1}, "isochoric_specific_heat_at_298_K_J_per_g_K": 0.388, "mean_on_site_force_constant_N_per_m": {"La": 153, "P": 435, "N": 259}, "rms_displacement_along_one_axis_at_298_K_Å": {"La": 0.084, "P": 0.105, "N": 0.102}, "rms_displacement_along_one_axis_at_0_K_Å": {"La": 0.035, "P": 0.054, "N": 0.063}, "rms_displacement_by_axis_at_298_K_Å": {"La": {"a": 0.084, "b": 0.085, "c": 0.075}, "P": {"a": 0.095, "b": 0.087, "c": 0.108}, "N": {"a": 0.093, "b": 0.109, "c": 0.087}}}, "structure": {"cell": {"a": 7.014, "b": 6.366, "c": 6.986, "beta": 116.06}, "sites": [["La", "4e", 0, 0.1502, 0.25], ["P", "4e", 0, 0.656, 0.25], ["N", "8f", 0.1208, 0.2094, 0.6435]], "relaxed_in": "r²SCAN", "starting_structure": "a calculated one from the Open Quantum Materials Database"}, "ground_state": {"method": "r²SCAN", "program": "dft", "energy_above_hull_meV_per_atom": 203, "magnetic_order": "none"}, "notes_on_the_results": {"notes": ["The zone's boundary is listed only where a wave doubles the cell. The softest mode there has 75% of its kinetic energy on La, 13% on P and 11% on N. La moves furthest.", "The remaining notes are on the crystal's structure and ground state.", "At its size, the gap in r²SCAN is typically 20 to 40% too narrow, by our tests, and can be under half the real one."]}, "run_times": {"this_property": ["r²SCAN single point, 15 runs (8 atoms, 256 k-points): 16 to 26 s each on 4 vCPUs (AMD EPYC), summing to 6.1 min.", "r²SCAN single point, 69 runs: from 11 s (16 atoms, 128 k-points) to 32 s (32 atoms, 64 k-points) on 16 vCPUs (AMD EPYC), summing to 23 min.", "r²SCAN DFPT permittivity and Born charges with their ground state (8 atoms, 128 k-points, further k-points of its own for the field's response): 11 s on 16 vCPUs (AMD EPYC).", "phonopy, phonon spectrum and thermal properties from given force constants (8 atoms): 4 s on 4 vCPUs (AMD EPYC).", "phonopy, phonon density of states from given force constants (8 atoms): 3 s on 4 vCPUs (AMD EPYC).", "phonopy, phonon dispersion from given force constants (8 atoms): 2 s on 4 vCPUs (AMD EPYC).", "Together these used 6.5 vCPU-hours."]}}